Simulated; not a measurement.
{"formula": "CaPb2P2", "space_group": "P6_3/mmc", "property": "Bader charges", "method": {"name": "r²SCAN+rVV10, with Bader's analysis of the density", "program": "our DFT code", "known_error": "In our tests on over 100 crystals, our DFT code's and VASP's mean charges of an element differed by 0.01 e in the median, and by about 0.3 e at most, in perchlorates, where our DFT code's match a calculation with all the electrons."}, "notes": ["A Bader charge is not an oxidation state: in a salt it's usually smaller, and in an alloy it also counts how the atoms share the space.", "Our own script averages the atoms' charges, and gives any maximum of the density on a bond between two like atoms of a non-metal or metalloid to those atoms.", "The values leave out spin–orbit coupling.", "The remaining notes are on the crystal's structure and ground state.", "Without spin–orbit coupling, the gap in r²SCAN+rVV10 of a compound of Pb, Bi or Po can be far wider than the real one, as it is in PbTe and Bi₂Te₃."], "values": {"mean_charges_e": {"Ca": 1.44, "Pb": 0.56, "P": -1.28}, "mean_basin_volumes_Å3": {"Ca": 13.8, "Pb": 37.2, "P": 29.8}}, "structure": {"cell": {"a": 4.038, "c": 20.968}, "sites": [["Ca", "2a", 0, 0, 0], ["Pb", "4f", "1/3", "2/3", 0.1538], ["P", "4f", "1/3", "2/3", 0.5839]], "relaxed_in": "r²SCAN+rVV10", "starting_structure": "a calculated one, made by putting other elements into a structure from the Materials Project or the Crystallography Open Database and relaxing it with the learned potential PET-OMat"}, "ground_state": {"method": "r²SCAN+rVV10", "program": "our DFT code", "energy_above_hull_meV_per_atom": 32, "magnetic_order": "none"}, "notes_on_the_results": {"notes": ["The remaining notes are on the crystal's structure and ground state.", "The crystal lies 32 meV per atom above another structure of this formula, one from Alexandria in space group R-3m."]}, "run_times": {"this_property": ["Our DFT code, r²SCAN+rVV10 single point with Bader charges (10 atoms, 162 k-points): 32 s on 4 vCPUs (Intel Xeon)."]}}